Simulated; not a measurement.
{"formula": "CuI", "space_group": "F-43m", "property": "sound speeds, the Debye temperature, and rough estimates of the thermal conductivity", "method": {"name": "Christoffel's equation for sound, starting from the crystal as relaxed in LAK", "program": "VASP 6.6.1", "run_in": "LAK", "by_quantity": ["Debye temperature, longitudinal speed of sound, transverse speed of sound: LAK, from the elastic constants"], "in_general": "The elastic constants, from strained cells in the ground state's own method, give the speeds and the Debye temperature. Cahill's model gives the conductivity of a glass, and Slack's formula a rough one for the crystal, with no scattering calculated and the anharmonicity guessed from Poisson's ratio. In our test on 51 measured crystals, with r²SCAN's elastic constants, Slack's was typically off by a factor of 2.6, either way. The ground state's own program gives the stresses. Our own scripts fit the elastic constants to them, and apply the published formulas."}, "values": {"longitudinal_sound_speed_of_a_polycrystal_in_km/s": 3.26, "shear_sound_speed_of_a_polycrystal_in_km/s": 1.61, "Debye_mean_of_the_sound_speeds_in_km/s": 1.8, "highest_sound_speed_in_any_direction_in_km/s": 3.42, "lowest_sound_speed_in_any_direction_in_km/s": 1.32, "acoustic_impedance_of_a_polycrystal_in_MRayl": 17.6, "Debye_temperature_from_the_elastic_constants_in_K": 174, "least_lattice_thermal_conductivity_at_300_K_by_Cahill's_model_in_W/(m_K)": 0.37, "lattice_thermal_conductivity_at_300_K_by_Slack's_formula_in_W/(m_K)": 2.4}, "structure": {"cell": {"a": 6.165}, "sites": [["Cu", "4a", 0, 0, 0], ["I", "4c", 0.25, 0.25, 0.25]], "relaxed_in": "LAK", "starting_structure": "a measured one from the Crystallography Open Database"}, "notes_on_the_results": {"notes": ["Sound, from the elastic constants by VASP's LAK: in a polycrystal 3.26 km/s lengthwise and 1.61 in shear, from a bulk modulus of 38.5 GPa, a shear modulus of 14.0 GPa and a density of 5.40 g/cm³. Its acoustic impedance is 17.6 MRayl.", "The three waves' speeds in km/s are 3.07, 1.85 and 1.85 along a. Over all directions they range from 1.32 to 3.42.", "Debye temperature: 174 K, from a mean speed of 1.80 km/s, which is over the single crystal's directions and weights the slowest waves most.", "Cahill's model gives 0.37 W/(m K) at 300 K for the conductivity that its lattice would have as a glass, which is roughly the least that it could have.", "Slack's formula gives 2.4 W/(m K) at 300 K, for 2 atoms in the primitive cell and a Grüneisen parameter of 2.03, which is only guessed from Poisson's ratio, 0.34. No scattering of phonons was calculated."]}, "run_times": {"this_calculation": ["The learned potential PET-OMat, finite-difference Hessian to precondition DFT's relaxation, 2 runs (2 atoms): 8 to 9 s each on 4 vCPUs (AMD EPYC).", "VASP, LAK relaxation in a fixed cell for the elastic constants, 2 runs (2 atoms, 7×7×7 k-mesh, 3 steps): 2.2 to 2.3 min each on 4 vCPUs (AMD EPYC).", "Together these used 19 vCPU-minutes."]}}